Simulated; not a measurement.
{"formula": "Zr4Sn", "space_group": "Imma", "property": "Mössbauer parameters", "of": {"nucleus": "119Sn"}, "method": {"name": "r²SCAN", "program": "dft", "known_error": "In our tests its isomer shifts missed 27 measured ones by 0.12 mm/s on average, and its splittings were typically a quarter off, and too large for tin(II)."}, "notes": ["The parameters are for atoms at rest. Velocities are for the γ ray of 23.87 keV. The splitting has the sign of eQVzz, for the excited level's tabulated quadrupole moment Q of −132 mb (Stone, IAEA, INDC(NDS)-0833, 2021).", "The isomer shift is against CaSnO₃ or SnO₂, from the density at the nucleus by a straight line that is fitted to the measured shifts of 27 sites. How well it ranks similar crystals hasn't been tested.", "Spin–orbit coupling is left out, which can move the gradients at and beside Sn. In our tests it moved some heavy elements' by next to nothing, and Bi's in Bi₂Se₃ by over half.", "Where the asymmetry is near 1, the signs and Vzz's axis say little."], "structure": {"cell": {"a": 4.937, "b": 6.092, "c": 14.836}, "sites": [["Zr", "4a", 0, 0, 0], ["Zr", "4e", 0, 0.25, 0.4015], ["Zr", "8h", 0, 0.005, 0.1979], ["Sn", "4e", 0, 0.25, 0.6105]], "relaxed_in": "r²SCAN", "starting_structure": "a calculated one from the Alexandria database"}, "values": {"sites": {"Sn": {"isomer_shift_mm_per_s": 1.47, "quadrupole_splitting_mm_per_s": 0.29, "Vzz_1e21_V_per_m2": -3.16, "asymmetry": 0.83, "Vzz_axis": "along b (towards a neighbouring Zr)"}}}, "ground_state": {"method": "r²SCAN", "program": "dft", "energy_above_hull_meV_per_atom": 105, "magnetic_order": "none"}, "notes_on_the_results": {"notes": ["By Löwdin's projections, Sn's valence shell holds 1.31 s and 3.14 p electrons, of which the p orbital along the axis of Vzz holds 1.03 electrons, and the two across it 1.05 each on average. These counts move charge from anions to cations, so they compare only between sites with like neighbours, and to about 0.03 electron. In our tests an imbalance of under 0.2 electron followed the gradient poorly. In a few test crystals an s electron was worth about +3.6 mm/s of shift, and a p electron −0.4."]}, "run_times": {"this_property": ["r²SCAN single point with electric field gradients, 2 runs (10 atoms): 26 s (972 k-points) and 53 s (1,920 k-points) on 16 vCPUs (Intel Xeon).", "r²SCAN single point (10 atoms, 384 k-points): 65 s on 4 vCPUs (Intel Xeon).", "Together these used 25 vCPU-minutes."]}}